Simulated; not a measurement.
{"series": "Permittivity and gap: perovskite BaZrO₃ with 1 Al for Zr in 8 formula units, made neutral, in the lowest arrangement found, stress-free", "what_changes": "what makes it neutral", "about": "These values are gathered from the members' own records, and the series may have further members that aren't given here. A pair of members is compared in the methods that have both. The methods disagree on it if two put it in opposite orders, each by more than any stated margin, and it's otherwise too close to tell if one is within that margin. Signs are counted likewise. A percentage is null where the mean size is within the margin. Agreement between methods doesn't show that they're right.", "quantities": [{"quantity": "1000 over the mean static permittivity", "methods_and_checks": ["DFT in VASP at 0 K, in small ordered cells, from structures that the learned potential PET-MAD proposed. Each functional has its own relaxations. A ferroelectric cell's permittivity is that of one frozen domain. So a dopant or strain that makes it more polar can lower it here, and yet raise it at room temperature, by bringing the Curie point nearer. No such permittivity has a check against measurements. Of the checks against measurements that bear on such cells, r²SCAN+rVV10 passed 2 and missed 1, as the members' records say. It missed the check of changes with doping and alloying. A doped cell is one arrangement in one shape of cell, either of which can decide the sign of a change."], "members": [{"member": "1 F for O", "note": "By formal charges, its ions' shifts give a polarisation in µC/cm² of 2.6 in r²SCAN+rVV10, 2.7 in PBEsol and 2.6 in the LDA. Its own record lists a doubt.", "r²SCAN+rVV10": 24.5, "PBEsol": 21.5, "LDA": 24.1}, {"member": "1 Nb for Zr", "note": "Its own record lists a doubt.", "r²SCAN+rVV10": 15.0, "PBEsol": 10.9, "LDA": 13.9}, {"member": "1 Ta for Zr", "note": "Its own record lists a doubt.", "r²SCAN+rVV10": 20.3, "PBEsol": 15.6, "LDA": 17.4}, {"member": "1 interstitial H", "note": "By formal charges, its ions' shifts give a polarisation in µC/cm² of 1.8 in r²SCAN+rVV10, 2 in PBEsol and 1.5 in the LDA. Its own record lists a doubt.", "r²SCAN+rVV10": 23.6, "PBEsol": 20.6, "LDA": 23.3}], "agreement": {"margin": 0.4, "all methods": {"on_each_member's_sign": {"agree": 4, "disagree": 0}, "on_each_pair's_order": {"agree": 6, "disagree": 0}}, "PBEsol against r²SCAN+rVV10": {"on_each_member's_sign": {"agree": 4, "disagree": 0}, "on_each_pair's_order": {"agree": 6, "disagree": 0}, "mean_difference": -3.7, "mean_absolute_difference_as_percent_of_the_mean_size": 17.7, "mean_absolute_difference_in_changes_between_members_as_percent_of_their_mean_size": 19.5}, "LDA against r²SCAN+rVV10": {"on_each_member's_sign": {"agree": 4, "disagree": 0}, "on_each_pair's_order": {"agree": 6, "disagree": 0}, "mean_difference": -1.18, "mean_absolute_difference_as_percent_of_the_mean_size": 5.6, "mean_absolute_difference_in_changes_between_members_as_percent_of_their_mean_size": 26.7}}}, {"quantity": "the permittivity between fields of ±1 MV/cm along the most polarisable axis", "methods_and_checks": ["DFT in VASP at 0 K, in small ordered cells, from structures that the learned potential PET-MAD proposed. Each functional has its own relaxations. For such cells it has no check against measurements. A doped cell is one arrangement in one shape of cell, either of which can decide the sign of a change."], "members": [{"member": "1 F for O", "note": "Its own record lists a doubt.", "r²SCAN+rVV10": 44.2, "PBEsol": 50.8, "LDA": 44.1}, {"member": "1 Nb for Zr", "note": "Its own record lists a doubt.", "r²SCAN+rVV10": 61.0, "PBEsol": 77.7, "LDA": 66.8}, {"member": "1 Ta for Zr", "note": "Its own record lists a doubt.", "r²SCAN+rVV10": 48.3, "PBEsol": 61.7, "LDA": 56.3}, {"member": "1 interstitial H", "note": "Its own record lists a doubt.", "r²SCAN+rVV10": 42.9, "PBEsol": 52.3, "LDA": 46.7}], "agreement": {"margin": 1.8, "all methods": {"on_each_member's_sign": {"agree": 4, "disagree": 0}, "on_each_pair's_order": {"agree": 5, "disagree": 0, "too_close_to_tell": 1}}, "PBEsol against r²SCAN+rVV10": {"on_each_member's_sign": {"agree": 4, "disagree": 0}, "on_each_pair's_order": {"agree": 5, "disagree": 0, "too_close_to_tell": 1}, "mean_difference": 11.5, "mean_absolute_difference_as_percent_of_the_mean_size": 23.5, "mean_absolute_difference_in_changes_between_members_as_percent_of_their_mean_size": 58.7}, "LDA against r²SCAN+rVV10": {"on_each_member's_sign": {"agree": 4, "disagree": 0}, "on_each_pair's_order": {"agree": 5, "disagree": 0, "too_close_to_tell": 1}, "mean_difference": 4.38, "mean_absolute_difference_as_percent_of_the_mean_size": 9.0, "mean_absolute_difference_in_changes_between_members_as_percent_of_their_mean_size": 45.0}}}, {"quantity": "the gap, in eV", "methods_and_checks": ["DFT in VASP at 0 K, in small ordered cells, from structures that the learned potential PET-MAD proposed. Each functional has its own relaxations, but for the hybrids and any G₀W₀, which are on the r²SCAN+rVV10 structures. Of the checks against measurements that bear on such cells, HSE06 passed 1 and missed none, as the members' records say. A doped cell is one arrangement in one shape of cell, either of which can decide the sign of a change."], "members": [{"member": "1 F for O", "note": "Its own record lists a doubt.", "r²SCAN+rVV10": 3.56, "PBEsol": 3.07, "LDA": 3.09, "HSE06": 4.58, "dielectric-dependent hybrid": 4.97}, {"member": "1 Nb for Zr", "note": "Its own record lists a doubt.", "r²SCAN+rVV10": 2.98, "PBEsol": 2.56, "LDA": 2.57, "HSE06": 3.98, "dielectric-dependent hybrid": 4.3}, {"member": "1 Ta for Zr", "note": "Its own record lists a doubt.", "r²SCAN+rVV10": 3.28, "PBEsol": 2.81, "LDA": 2.81, "HSE06": 4.28, "dielectric-dependent hybrid": 4.62}, {"member": "1 interstitial H", "note": "Its own record lists a doubt.", "r²SCAN+rVV10": 3.56, "PBEsol": 3.1, "LDA": 3.13, "HSE06": 4.58, "dielectric-dependent hybrid": 4.95}], "agreement": {"margin": 0.02, "all methods": {"on_each_member's_sign": {"agree": 4, "disagree": 0}, "on_each_pair's_order": {"agree": 5, "disagree": 0, "too_close_to_tell": 1}}, "PBEsol against r²SCAN+rVV10": {"on_each_member's_sign": {"agree": 4, "disagree": 0}, "on_each_pair's_order": {"agree": 5, "disagree": 0, "too_close_to_tell": 1}, "mean_difference": -0.46, "mean_absolute_difference_as_percent_of_the_mean_size": 13.8, "mean_absolute_difference_in_changes_between_members_as_percent_of_their_mean_size": 10.9}, "LDA against r²SCAN+rVV10": {"on_each_member's_sign": {"agree": 4, "disagree": 0}, "on_each_pair's_order": {"agree": 5, "disagree": 0, "too_close_to_tell": 1}, "mean_difference": -0.445, "mean_absolute_difference_as_percent_of_the_mean_size": 13.3, "mean_absolute_difference_in_changes_between_members_as_percent_of_their_mean_size": 10.9}, "HSE06 against r²SCAN+rVV10": {"on_each_member's_sign": {"agree": 4, "disagree": 0}, "on_each_pair's_order": {"agree": 5, "disagree": 0, "too_close_to_tell": 1}, "mean_difference": 1.01, "mean_absolute_difference_as_percent_of_the_mean_size": 30.2, "mean_absolute_difference_in_changes_between_members_as_percent_of_their_mean_size": 4.0}, "dielectric-dependent hybrid against r²SCAN+rVV10": {"on_each_member's_sign": {"agree": 4, "disagree": 0}, "on_each_pair's_order": {"agree": 5, "disagree": 0, "too_close_to_tell": 1}, "mean_difference": 1.36, "mean_absolute_difference_as_percent_of_the_mean_size": 40.8, "mean_absolute_difference_in_changes_between_members_as_percent_of_their_mean_size": 15.8}}}]}